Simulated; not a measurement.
{"formula": "Cu3MnSe2S2", "space_group": "Cmm2", "property": "band gap and magnetic moments under pressure", "method": {"name": "r²SCAN, from cells of slightly less and more volume with the shape and atoms relaxed, at 0 K", "program": "dft", "known_error": "In our tests of r²SCAN on nine mostly stiff crystals without moments, the gap's dE/d ln V was on average 1.0 eV from the measured one and its dE/dP 7 meV per GPa, though a soft crystal's error per GPa can be many times that, and those tests say nothing of a magnet's slopes."}, "notes": ["The remaining notes are on the crystal's structure and ground state.", "r²SCAN can choose the wrong magnetic order, or give one to a crystal that really has none."], "caution": "The crystal's structure or ground state is in some doubt; see the notes after the results.", "structure": {"cell": {"a": 7.626, "b": 7.935, "c": 5.511}, "sites": [["Cu", "2a", 0, 0, 0], ["Cu", "4c", 0.25, 0.25, 0.4804], ["Mn", "2a", 0, 0, 0.4924], ["Se", "4d", 0.2503, 0, 0.7342], ["S", "4e", 0, 0.2244, 0.2602]], "relaxed_in": "r²SCAN", "starting_structure": "a calculated one, made by putting other elements into a structure from the Materials Project or the Crystallography Open Database and relaxing it with the learned potential PET-OMat"}, "values": {"gap_slope_with_pressure_meV_per_GPa": -88.6, "gap_slope_with_log_volume_eV": 3.57, "least_direct_gap_slope_with_log_volume_eV": 3.07, "log_moment_slope_with_log_volume": -0.12, "hydrostatic_bulk_modulus_GPa": 40.3}, "ground_state": {"method": "r²SCAN", "program": "dft", "energy_above_hull_meV_per_atom": 45, "band_gap_eV": 0.12, "magnetic_order": "antiferromagnetic"}, "notes_on_the_results": {"notes": ["With 1% less and more volume (steps of 0.01 in ln V), and the shape and atoms relaxed, in the same magnetic order, the pressure changes by +0.41 and −0.39 GPa, which is a bulk modulus of 40.3 GPa. Each 1% of volume changes a by 0.30%, b by 0.36% and c by 0.34%.", "The r²SCAN gap changes by −36 meV when squeezed and by +35 meV when stretched, so dE/d ln V is 3.57 eV and dE/dP is −88.6 meV per GPa.", "The least direct gap changes by −31 meV when squeezed and by +30 meV when stretched, so its dE/d ln V is 3.07 eV and its dE/dP is −76.3 meV per GPa.", "The integral of the spin density's size, which is 0.46 μB per atom, changes by +0.12% when squeezed and by −0.12% when stretched, so d ln m/d ln V is −0.12.", "The remaining notes are on the crystal's structure and ground state.", "In its magnetic order, a distortion strains the crystal by up to 0.2%, which is averaged out in the structure that is given.", "Calculated moments can open a gap as narrow as this crystal's in one that is really a metal, as r²SCAN's do in TaSe₂, though a real gap may also be wider."]}, "run_times": {"this_property": ["r²SCAN relaxation in a fixed cell, 7 runs (16 atoms, 120 k-points, spin-polarised): from 36 s (1 step) to 1.8 min (5 steps) on 16 vCPUs (AMD EPYC), summing to 8.0 min.", "r²SCAN single point with band energies, 3 runs (16 atoms, 120 k-points, spin-polarised): from 53 s (bands at 126 k-points) to 70 s (bands at 145 k-points) on 16 vCPUs (AMD EPYC), summing to 3.1 min.", "Together these used 3.0 vCPU-hours."]}}